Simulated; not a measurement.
{"formula": "C12H16CaN12O16Rb2", "space_group": "C2/m", "property": "orbital make-up of the electronic states", "method": {"name": "r²SCAN+rVV10, with Löwdin's projections of the states", "program": "our DFT code", "known_error": "In our tests on 61 crystals, our DFT code and VASP agreed within 0.05 eV on a centre and 1 point on a share nine times in ten, but another choice of orbitals often changes a share by 10 to 60% of itself, and typically moves a centre by 0.1 eV, or by 0.3 for an early metal's d and 0.7 for a metal's p."}, "notes": ["Our DFT code projects the states on free atoms' orbitals, made orthogonal by Löwdin's method, and our own script averages over energy, so counts and shares are approximate.", "A shell's centre is the mean energy of the middle 80% of its filled states, over all its element's atoms, and its marks are the means around their 10% and 90% points. Its count includes its share of the bonds, so a formally empty shell has one too.", "Energies are from the valence-band top, and states are counted down to −12 eV, or −17 for Rb 4p. A shell may have gaps between its marks, so its centre is a mean and needn't be a level. Weight in a distant band can pull a mark far out, and the centre too.", "The shares of the highest filled and the lowest empty state are means over any states that are degenerate with them. Those within 0.3 eV can differ, since a flatter band nearby can outweigh that state.", "The rest of the states lies in shells that aren't named, such as most elements' outer s, or in no orbital, as between the atoms. Most metals' empty p shells aren't projected on, so their neighbours' counts and shares take in part of that weight.", "The empty d shell of Ca is projected on for the shares, and not for the counts.", "The d shell of Ca is wide enough to take in part of the neighbours' states, so its weight in the filled states can be too high.", "These states are calculated without spin–orbit coupling, which would split Rb 4p.", "The remaining notes are on the crystal's structure and ground state.", "The gap in r²SCAN+rVV10 is typically 20 to 30% too narrow, by our tests."], "caution": "Some of these results are doubtful; see the notes after them.", "structure": {"cell": {"a": 10.555, "b": 16.5, "c": 6.89, "beta": 98.51}, "sites": [["Rb", "4i", 0.3616, 0, 0.2282], ["Ca", "2a", 0, 0, 0], ["C", "4g", 0, 0.3186, 0], ["C", "4h", 0, 0.3101, 0.5], ["C", "8j", 0.1023, 0.1812, 0.5911], ["C", "8j", 0.1026, 0.1896, 0.092], ["O", "4g", 0, 0.3928, 0], ["O", "4h", 0, 0.3842, 0.5], ["O", "4i", 0.101, 0, 0.3324], ["O", "4i", 0.1879, 0, 0.8527], ["O", "8j", 0.1994, 0.1463, 0.677], ["O", "8j", 0.1988, 0.1543, 0.1782], ["N", "4g", 0, 0.1487, 0], ["N", "4h", 0, 0.14, 0.5], ["N", "8j", 0.1009, 0.2649, 0.5896], ["N", "8j", 0.1001, 0.2735, 0.0916], ["H", "8j", 0.0707, 0.0476, 0.3976], ["H", "8j", 0.1767, 0.3043, 0.1685], ["H", "8j", 0.1783, 0.2954, 0.6665], ["H", "8j", 0.1981, 0.0482, 0.7729]], "relaxed_in": "r²SCAN+rVV10", "starting_structure": "a measured one from the Crystallography Open Database"}, "values": {"filled_shells": {"Rb 4p": {"electrons_per_atom": 6.0, "centre_eV": -7.8, "lower_mark_eV": -7.9, "upper_mark_eV": -7.0}, "C 2p": {"electrons_per_atom": 1.8, "centre_eV": -6.29, "lower_mark_eV": -10.3, "upper_mark_eV": -3.8}, "O 2p": {"electrons_per_atom": 4.8, "centre_eV": -2.7, "lower_mark_eV": -6.5, "upper_mark_eV": -0.4}, "N 2p": {"electrons_per_atom": 4.0, "centre_eV": -4.78, "lower_mark_eV": -10.5, "upper_mark_eV": -0.5}, "H 1s": {"electrons_per_atom": 0.4, "centre_eV": -7.09, "lower_mark_eV": -9.5, "upper_mark_eV": -4.2}}, "shares_within_0.3_eV_of_the_valence_band_top_percent": {"O 2p": 66, "N 2p": 31, "C 2p": 1, "the rest": 2}, "shares_within_0.3_eV_of_the_conduction_band_bottom_percent": {"C 2p": 56, "O 2p": 24, "N 2p": 14, "the rest": 6}, "shares_of_the_highest_filled_state_percent": {"O 2p": 79, "N 2p": 18, "the rest": 2}, "shares_of_the_lowest_empty_state_percent": {"C 2p": 56, "O 2p": 23, "N 2p": 13, "the rest": 8}}, "ground_state": {"method": "r²SCAN+rVV10", "program": "our DFT code", "energy_above_hull_meV_per_atom": 4, "magnetic_order": "none"}, "notes_on_the_results": {"notes": ["What a shell has below the lowest energy that is counted, as in the 2s bands of N, O and F, is left out, so its count can be short. That limit may run through a band here, so the marks and centres of C 2p and N 2p may depend on it.", "The highest energy at which Rb 4p holds most of the states is −7.69 eV, and the next band begins 0.30 eV above that."]}, "run_times": {"this_property": ["Our DFT code, r²SCAN+rVV10 single point with density of states, 2 runs (59 atoms, 36 k-points, 392-point k-mesh for the density of states): 2.0 min each on 16 vCPUs (AMD EPYC).", "Of these, the runs added for the analysis of the shells (methods run: r²SCAN+rVV10) used 32 vCPU-minutes.", "Of these, the runs added for the analysis of the band edges (methods run: r²SCAN+rVV10) used 33 vCPU-minutes.", "A calculation may also rest on runs that weren't added for it."]}}